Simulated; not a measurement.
{"material": "Rh₂Sn on Si(001)", "family": "metallic compounds on silicon and germanium", "design": {"semiconductor": "Si", "face": "(001)", "contact": "Rh2Sn"}, "name": "Rh₂Sn on Si(001)", "semiconductor": "Si", "semiconductor_face": "(001)", "contact": "Rh2Sn", "contact_structure": "relaxed from COD 1522864", "contact_space_group": "Pnma", "spin": "none, so any magnetic order is left out", "terminating_element": null, "segregated_element": null, "method": "Periodic cells of alternating semiconductor and contact, each with two interfaces and its own orientation of the contact, which takes the strain. The learned potential PET-MAD chose each cell's endings and arrangement. Our DFT code then relaxed all but the semiconductor's middle in r²SCAN (PAW, 480 eV). A barrier joins r²SCAN's Fermi level to the bulk's HSE06 band edges through the electrostatic potential in that middle, with spin–orbit coupling in the valence edge. It and the interface energy are means of the cell's two interfaces. The interface energy is against the bulk semiconductor and the strained contact, whose strain energy is the learned potential's, at the chemical potentials given, which are in the middle of any range that is left free, and against the pure element for any added atoms. That with no reservoir has each cell at the potentials that favour it least, of those that the two crystals allow. A relaxation has settled once its forces are under 0.12 eV/Å and the next step promises under 0.03 eV, or once they are under 0.35 eV/Å and two steps have gained under 0.03 eV.", "check_against_measurements": {"summary": "This method failed its comparison with measurements on such contacts. Against published barriers of 12 compound contacts on Si and Ge, half of them sputtered nitrides and most with one reading, it was 0.30 eV off (root mean square). The difference between two contacts was 0.36 eV off, which is worse than the 0.26 eV of predicting none, and had the right sign in only 7 of 18 pairs that differ by 0.2 eV or more. Three of the nitrides, including the worst miss, had an amorphous layer at the interface, which the calculation lacks, but it fails without them too. SiGe and interface energies are unchecked. So these values are this method's, and aren't known to be a real contact's.", "properties": {}}, "notes": ["every interface is clean and at 0 K; the search lets the outer 3 to 4 Å of each crystal mix, which for a reactive metal can take up most or all of the contact, as that may be only 11 Å thick", "the search is short and can miss the lowest arrangement, and the barriers have no image lowering or band bending", "the k-mesh is shifted to leave out the zone's centre, so states at a band's very edge aren't sampled; a negative barrier means that the Fermi level lies in the band, and its size is rough", "VASP supplied the band edges' small steps from the k-mesh to the true extrema, and the spin–orbit shift"], "caution": "Some of these results are doubtful; see the notes after them.", "electron_barrier_eV": 0.64, "hole_barrier_eV": 0.48, "hse06_band_gap_eV": 1.12, "interface_energy_J_per_m2": -0.73, "interface_energy_with_no_reservoir_J_per_m2": -0.44, "values_are": "means over the cells", "cells_without_a_result": 0, "barrier_standard_error_eV": 0.1, "barrier_standard_error_is": "from the 0.14 eV by which such a contact's cells usually scatter", "chemical_potentials_against_the_elements_eV": {"Si": 0.0, "Rh": -0.31, "Sn": -0.62}, "cells": [{"contact_face": "(001)", "contact_strains_percent": [-1.9, -3.5], "area_angstrom2": 88.8, "formula": "Rh75Si109Sn32", "electron_barrier_eV": 0.64, "hole_barrier_eV": 0.48, "interface_energy_J_per_m2": -0.9, "rough_electron_barriers_at_the_semiconductors_upper_and_lower_faces_from_the_field_in_its_middle_eV": [0.7, 0.58], "depth_of_the_deepest_atom_whose_bonding_differs_from_the_bulks_angstrom": 5.4, "k_mesh": [6, 2, 1], "largest_force_eV_per_angstrom": 0.071, "relaxation_settled": true, "thickest_mixed_layer_angstrom": 4.2, "contact_atoms": 107, "contact_atoms_over_3.6_angstrom_from_the_semiconductors": 59, "structure_from_the_learned_potential": {"lattice_angstrom": [[3.846, 3.846, 0.0], [-11.539, 11.539, 0.0], [3.363, -4.808, 42.034]], "species": ["Sn", "Sn", "Sn", "Sn", "Rh", "Rh", "Rh", "Sn", "Sn", "Sn", "Rh", "Sn", "Rh", "Rh", "Si", "Si", "Rh", "Si", "Rh", "Si", "Rh", "Si", "Si", "Si", "Rh", "Rh", "Rh", "Si", "Rh", "Si", "Rh", "Si", "Si", "Rh", "Rh", "Si", "Rh", "Rh", "Si", "Si", "Si", "Si", "Si", "Si", "Si", "Si", "Si", "Si", "Si", "Si", "Si", "Si", "Si", "Si", "Si", "Si", "Si", "Si", "Si", "Si", "Si", "Si", "Si", "Si", "Si", "Si", "Si", "Si", "Si", "Si", "Si", "Si", "Si", "Si", "Si", "Si", "Si", "Si", "Si", "Si", "Si", "Si", "Si", "Si", "Si", "Si", "Si", "Si", "Si", "Si", "Si", "Si", "Si", "Si", "Si", "Si", "Si", "Si", "Si", "Si", "Si", "Si", "Si", "Si", "Si", "Si", "Si", "Si", "Si", "Si", "Si", "Si", "Si", "Si", "Si", "Si", "Si", "Si", "Si", "Si", "Si", "Rh", "Si", "Si", "Si", "Rh", "Si", "Si", "Si", "Si", "Si", "Si", "Rh", "Rh", "Rh", "Rh", "Rh", "Si", "Rh", "Si", "Si", "Rh", "Rh", "Si", "Rh", "Si", "Sn", "Sn", "Rh", "Sn", "Rh", "Rh", "Sn", "Rh", "Rh", "Rh", "Sn", "Sn", "Sn", "Sn", "Rh", "Rh", "Rh", "Rh", "Rh", "Rh", "Rh", "Rh", "Sn", "Sn", "Sn", "Sn", "Rh", "Rh", "Rh", "Rh", "Rh", "Rh", "Rh", "Rh", "Sn", "Sn", "Sn", "Sn", "Rh", "Rh", "Rh", "Rh", "Rh", "Rh", "Rh", "Rh", "Sn", "Sn", "Sn", "Sn", "Rh", "Rh", "Rh", "Rh", "Rh", "Rh", "Rh", "Rh", "Sn", "Sn", "Sn", "Sn", "Rh", "Rh", "Rh", "Rh", "Rh", "Rh", "Rh", "Rh"], "cartesian_positions_angstrom": [[-4.964, 6.798, -17.134], [-2.006, 3.911, -17.068], [-8.183, 9.608, -17.034], [-10.85, 12.438, -17.107], [-6.07, 11.129, -16.59], [-3.186, 8.609, -16.51], [-0.102, 5.885, -16.524], [-7.749, 13.078, -16.293], [1.562, 3.847, -16.123], [-3.714, 10.841, -15.326], [-2.842, 6.064, -15.328], [-0.927, 8.109, -15.286], [-8.556, 11.074, -14.664], [-0.912, 3.93, -14.612], [1.271, 6.156, -14.611], [-6.394, 10.294, -14.445], [0.002, 1.108, -14.397], [-4.005, 8.048, -14.233], [-8.979, 13.944, -14.142], [-6.722, 14.185, -13.838], [-6.259, 8.213, -13.341], [-8.554, 9.094, -13.116], [-2.113, 5.267, -13.18], [0.586, 3.067, -13.027], [-1.924, 7.616, -12.946], [-4.768, 10.599, -12.733], [-4.248, 6.146, -12.745], [2.399, 5.065, -12.578], [0.177, 5.639, -12.485], [-2.67, 9.734, -12.381], [-7.111, 12.301, -12.328], [-9.462, 12.208, -12.622], [-6.704, 9.988, -11.654], [-7.634, 15.093, -11.803], [-1.396, 3.428, -11.682], [-3.776, 3.99, -11.67], [-8.974, 10.33, -11.109], [1.25, 3.497, -10.829], [-3.925, 5.876, -10.353], [-3.855, 10.326, -10.216], [-0.111, 1.6, -10.333], [-7.597, 13.342, -10.27], [-0.109, 5.361, -10.162], [-7.576, 8.831, -9.784], [-5.77, 5.858, -8.919], [-2.035, 5.806, -8.92], [-9.578, 13.489, -8.946], [1.877, 5.713, -8.886], [-5.625, 9.607, -8.769], [-9.595, 9.594, -8.777], [-1.924, 7.736, -7.559], [-1.966, 3.856, -7.546], [-9.638, 11.571, -7.513], [-5.672, 7.68, -7.432], [1.915, 3.817, -7.474], [-5.796, 11.523, -7.428], [-7.663, 7.698, -6.125], [-7.73, 11.546, -6.111], [-3.862, 3.849, -6.151], [-3.775, 7.689, -6.095], [-11.544, 11.54, -6.121], [-0.035, 3.839, -6.149], [-7.693, 9.616, -4.76], [-7.693, 13.462, -4.76], [-3.846, 5.77, -4.76], [-3.846, 9.616, -4.76], [0.0, 1.923, -4.76], [0.0, 5.77, -4.76], [-5.77, 5.77, -3.4], [-5.77, 9.616, -3.4], [-1.923, 1.923, -3.4], [-1.923, 5.77, -3.4], [-9.616, 9.616, -3.4], [-9.616, 13.462, -3.4], [-5.77, 7.693, -2.04], [-5.77, 11.539, -2.04], [-1.923, 3.846, -2.04], [-1.923, 7.693, -2.04], [-9.616, 11.539, -2.04], [1.923, 3.846, -2.04], [-3.846, 3.846, -0.68], [-3.846, 7.693, -0.68], [-11.539, 11.539, -0.68], [0.0, 3.846, -0.68], [-7.693, 7.693, -0.68], [-7.693, 11.539, -0.68], [-3.846, 5.77, 0.68], [-3.846, 9.616, 0.68], [0.0, 1.923, 0.68], [0.0, 5.77, 0.68], [-7.693, 9.616, 0.68], [-7.693, 13.462, 0.68], [-1.923, 1.923, 2.04], [-1.923, 5.77, 2.04], [-9.616, 9.616, 2.04], [-9.616, 13.462, 2.04], [-5.77, 5.77, 2.04], [-5.77, 9.616, 2.04], [-1.923, 3.846, 3.4], [-1.923, 7.693, 3.4], [-9.616, 11.539, 3.4], [1.923, 3.846, 3.4], [-5.77, 7.693, 3.4], [-5.77, 11.539, 3.4], [-11.539, 11.539, 4.76], [0.0, 3.846, 4.76], [-7.693, 7.693, 4.76], [-7.693, 11.539, 4.76], [-3.846, 3.846, 4.76], [-3.846, 7.693, 4.76], [0.01, 1.908, 6.148], [-0.097, 5.785, 6.157], [-7.635, 9.613, 6.211], [-7.763, 13.458, 6.186], [-3.879, 5.8, 6.09], [-3.778, 9.604, 6.054], [1.858, 4.636, 7.135], [-1.755, 3.268, 7.35], [-5.754, 13.46, 7.562], [-1.91, 9.682, 7.47], [-5.585, 9.522, 7.49], [1.83, 2.29, 7.571], [-2.085, 5.72, 7.571], [0.034, 3.498, 8.864], [2.004, 4.757, 9.868], [0.397, 6.036, 8.653], [-1.479, 7.736, 8.673], [-9.91, 11.708, 8.622], [-4.716, 11.116, 9.007], [-5.37, 7.684, 9.002], [-8.085, 13.465, 9.122], [-2.972, 4.517, 9.515], [-2.879, 9.513, 9.796], [0.162, -0.037, 10.478], [-6.048, 12.841, 9.937], [1.485, 2.454, 10.416], [-7.063, 8.205, 10.585], [-6.616, 10.467, 10.389], [-1.509, 3.119, 10.702], [-3.318, 7.282, 10.292], [-0.4, 5.206, 11.121], [-8.586, 11.558, 10.606], [-0.89, 7.49, 10.954], [-4.539, 10.288, 11.572], [-2.804, 5.535, 11.679], [-7.92, 13.48, 11.78], [-5.418, 6.541, 12.193], [0.303, 1.58, 12.637], [-3.462, 8.408, 12.412], [-8.51, 9.674, 12.527], [-6.466, 11.584, 12.597], [1.603, 4.552, 12.231], [1.096, 6.932, 13.183], [-3.657, 11.297, 13.564], [-6.873, 14.484, 13.626], [-0.78, 8.552, 13.871], [-2.488, 6.592, 14.188], [-5.527, 9.526, 14.192], [-8.464, 12.516, 14.371], [0.345, 4.007, 14.428], [-7.945, 10.066, 15.079], [0.679, 1.485, 15.242], [-2.069, 4.296, 15.378], [-5.01, 7.164, 15.072], [-5.998, 12.012, 15.491], [2.646, 3.376, 15.655], [-0.2, 6.275, 15.683], [-3.096, 9.085, 15.446], [-7.454, 7.623, 16.478], [-10.333, 10.528, 16.57], [-1.676, 1.89, 16.696], [-4.605, 4.812, 16.636], [-5.619, 9.496, 16.842], [-8.491, 12.369, 16.982], [0.169, 3.74, 17.057], [-2.756, 6.646, 16.893], [-8.316, 9.626, 18.016], [0.354, 0.993, 18.113], [-2.59, 3.914, 18.146], [-5.468, 6.838, 18.043], [-6.448, 11.517, 18.289], [2.212, 2.87, 18.4], [-0.735, 5.784, 18.396], [-3.588, 8.68, 18.263], [-4.104, 11.013, 19.36], [-6.966, 13.893, 19.402], [1.653, 5.233, 19.422], [-1.242, 8.156, 19.395], [-6.036, 9.099, 19.72], [-8.909, 11.992, 19.771], [-0.267, 3.308, 19.823], [-3.14, 6.208, 19.745], [-8.402, 9.631, 20.75], [0.272, 0.952, 20.846], [-2.626, 3.845, 20.848], [-5.524, 6.704, 20.747], [-6.417, 11.62, 20.993], [2.242, 2.945, 21.123], [-0.628, 5.822, 21.103], [-3.543, 8.698, 20.971], [-3.729, 11.454, 22.168], [-6.528, 14.359, 22.266], [2.105, 5.651, 22.255], [-0.819, 8.503, 22.256], [-5.585, 9.571, 22.465], [-8.393, 12.48, 22.578], [0.233, 3.828, 22.627], [-2.697, 6.664, 22.514], [-7.898, 10.041, 23.638], [0.827, 1.48, 23.71], [-2.175, 4.31, 23.6], [-5.131, 7.153, 23.491], [-5.975, 12.012, 23.769], [2.729, 3.404, 23.984], [-0.251, 6.274, 24.017], [-3.186, 9.146, 23.695]]}, "structure_relaxed_in_r2scan": {"lattice_angstrom": [[3.846, 3.846, 0.0], [-11.539, 11.539, 0.0], [3.315, -4.833, 42.033]], "species": ["Sn", "Sn", "Sn", "Sn", "Rh", "Rh", "Rh", "Sn", "Sn", "Sn", "Rh", "Sn", "Rh", "Rh", "Si", "Si", "Rh", "Si", "Rh", "Si", "Rh", "Si", "Si", "Si", "Rh", "Rh", "Rh", "Si", "Rh", "Si", "Rh", "Si", "Si", "Rh", "Rh", "Si", "Rh", "Rh", "Si", "Si", "Si", "Si", "Si", "Si", "Si", "Si", "Si", "Si", "Si", "Si", "Si", "Si", "Si", "Si", "Si", "Si", "Si", "Si", "Si", "Si", "Si", "Si", "Si", "Si", "Si", "Si", "Si", "Si", "Si", "Si", "Si", "Si", "Si", "Si", "Si", "Si", "Si", "Si", "Si", "Si", "Si", "Si", "Si", "Si", "Si", "Si", "Si", "Si", "Si", "Si", "Si", "Si", "Si", "Si", "Si", "Si", "Si", "Si", "Si", "Si", "Si", "Si", "Si", "Si", "Si", "Si", "Si", "Si", "Si", "Si", "Si", "Si", "Si", "Si", "Si", "Si", "Si", "Si", "Si", "Si", "Si", "Rh", "Si", "Si", "Si", "Rh", "Si", "Si", "Si", "Si", "Si", "Si", "Rh", "Rh", "Rh", "Rh", "Rh", "Si", "Rh", "Si", "Si", "Rh", "Rh", "Si", "Rh", "Si", "Sn", "Sn", "Rh", "Sn", "Rh", "Rh", "Sn", "Rh", "Rh", "Rh", "Sn", "Sn", "Sn", "Sn", "Rh", "Rh", "Rh", "Rh", "Rh", "Rh", "Rh", "Rh", "Sn", "Sn", "Sn", "Sn", "Rh", "Rh", "Rh", "Rh", "Rh", "Rh", "Rh", "Rh", "Sn", "Sn", "Sn", "Sn", "Rh", "Rh", "Rh", "Rh", "Rh", "Rh", "Rh", "Rh", "Sn", "Sn", "Sn", "Sn", "Rh", "Rh", "Rh", "Rh", "Rh", "Rh", "Rh", "Rh", "Sn", "Sn", "Sn", "Sn", "Rh", "Rh", "Rh", "Rh", "Rh", "Rh", "Rh", "Rh"], "cartesian_positions_angstrom": [[-4.953, 6.821, -17.126], [-1.988, 3.929, -17.087], [-8.158, 9.61, -17.04], [-10.814, 12.474, -17.092], [-6.089, 11.152, -16.596], [-3.156, 8.59, -16.506], [-0.063, 5.927, -16.528], [-7.72, 13.115, -16.255], [1.594, 3.889, -16.106], [-3.715, 10.827, -15.338], [-2.764, 6.074, -15.379], [-0.898, 8.152, -15.24], [-8.557, 11.114, -14.635], [-0.916, 3.976, -14.648], [1.329, 6.154, -14.593], [-6.405, 10.256, -14.494], [-0.026, 1.12, -14.357], [-4.004, 8.081, -14.213], [-8.981, 13.953, -14.101], [-6.717, 14.181, -13.762], [-6.288, 8.224, -13.345], [-8.579, 9.07, -13.103], [-2.146, 5.267, -13.193], [0.545, 3.08, -13.073], [-1.94, 7.594, -12.931], [-4.798, 10.576, -12.747], [-4.276, 6.127, -12.826], [2.385, 5.066, -12.519], [0.164, 5.644, -12.457], [-2.687, 9.73, -12.403], [-7.123, 12.294, -12.238], [-9.44, 12.209, -12.595], [-6.716, 9.978, -11.65], [-7.619, 15.137, -11.733], [-1.398, 3.466, -11.722], [-3.792, 4.015, -11.661], [-8.987, 10.308, -11.112], [1.236, 3.442, -10.87], [-3.901, 5.927, -10.373], [-3.856, 10.323, -10.23], [-0.214, 1.665, -10.283], [-7.577, 13.384, -10.216], [-0.092, 5.282, -10.14], [-7.579, 8.82, -9.792], [-5.762, 5.833, -8.948], [-2.026, 5.78, -8.933], [-9.583, 13.506, -8.938], [1.846, 5.706, -8.8], [-5.628, 9.609, -8.78], [-9.555, 9.594, -8.744], [-1.921, 7.718, -7.571], [-1.978, 3.859, -7.523], [-9.633, 11.585, -7.516], [-5.682, 7.661, -7.456], [1.916, 3.806, -7.436], [-5.8, 11.511, -7.414], [-7.66, 7.695, -6.126], [-7.733, 11.55, -6.105], [-3.874, 3.853, -6.142], [-3.782, 7.686, -6.109], [-11.539, 11.537, -6.114], [-0.044, 3.836, -6.135], [-7.693, 9.616, -4.76], [-7.693, 13.462, -4.76], [-3.846, 5.77, -4.76], [-3.846, 9.616, -4.76], [0.0, 1.923, -4.76], [0.0, 5.77, -4.76], [-5.77, 5.77, -3.4], [-5.77, 9.616, -3.4], [-1.923, 1.923, -3.4], [-1.923, 5.77, -3.4], [-9.616, 9.616, -3.4], [-9.616, 13.462, -3.4], [-5.77, 7.693, -2.04], [-5.77, 11.539, -2.04], [-1.923, 3.846, -2.04], [-1.923, 7.693, -2.04], [-9.616, 11.539, -2.04], [1.923, 3.846, -2.04], [-3.846, 3.846, -0.68], [-3.846, 7.693, -0.68], [-11.539, 11.539, -0.68], [0.0, 3.846, -0.68], [-7.693, 7.693, -0.68], [-7.693, 11.539, -0.68], [-3.846, 5.77, 0.68], [-3.846, 9.616, 0.68], [0.0, 1.923, 0.68], [0.0, 5.77, 0.68], [-7.693, 9.616, 0.68], [-7.693, 13.462, 0.68], [-1.923, 1.923, 2.04], [-1.923, 5.77, 2.04], [-9.616, 9.616, 2.04], [-9.616, 13.462, 2.04], [-5.77, 5.77, 2.04], [-5.77, 9.616, 2.04], [-1.923, 3.846, 3.4], [-1.923, 7.693, 3.4], [-9.616, 11.539, 3.4], [1.923, 3.846, 3.4], [-5.77, 7.693, 3.4], [-5.77, 11.539, 3.4], [-11.539, 11.539, 4.76], [0.0, 3.846, 4.76], [-7.693, 7.693, 4.76], [-7.693, 11.539, 4.76], [-3.846, 3.846, 4.76], [-3.846, 7.693, 4.76], [-0.048, 1.917, 6.168], [-0.113, 5.803, 6.125], [-7.61, 9.61, 6.199], [-7.714, 13.469, 6.158], [-3.904, 5.809, 6.088], [-3.791, 9.596, 6.042], [1.838, 4.694, 7.071], [-1.842, 3.45, 7.857], [-5.721, 13.48, 7.527], [-1.942, 9.639, 7.46], [-5.585, 9.49, 7.483], [1.858, 2.306, 7.504], [-2.072, 5.772, 7.488], [0.22, 3.444, 8.811], [1.985, 4.746, 9.948], [0.319, 5.937, 8.664], [-1.539, 7.73, 8.73], [-9.892, 11.733, 8.587], [-4.68, 11.067, 9.014], [-5.44, 7.69, 9.036], [-8.033, 13.43, 9.025], [-3.197, 4.643, 9.596], [-2.844, 9.575, 9.784], [0.176, -0.042, 10.417], [-6.023, 12.814, 9.878], [1.578, 2.393, 10.423], [-7.135, 8.243, 10.628], [-6.516, 10.466, 10.45], [-1.528, 3.18, 10.506], [-3.401, 7.324, 10.3], [-0.428, 5.181, 11.175], [-8.508, 11.517, 10.511], [-0.933, 7.432, 11.044], [-4.468, 10.285, 11.623], [-2.856, 5.538, 11.722], [-7.895, 13.457, 11.739], [-5.408, 6.694, 12.365], [0.325, 1.55, 12.616], [-3.335, 8.439, 12.416], [-8.477, 9.791, 12.567], [-6.394, 11.677, 12.555], [1.604, 4.561, 12.252], [1.077, 6.952, 13.131], [-3.717, 11.381, 13.657], [-6.929, 14.438, 13.636], [-0.78, 8.564, 13.931], [-2.515, 6.631, 14.252], [-5.538, 9.57, 14.244], [-8.463, 12.501, 14.413], [0.336, 4.016, 14.442], [-7.956, 10.078, 15.166], [0.69, 1.49, 15.222], [-2.092, 4.306, 15.356], [-5.039, 7.205, 15.138], [-6.013, 12.008, 15.537], [2.629, 3.367, 15.704], [-0.228, 6.274, 15.743], [-3.12, 9.107, 15.513], [-7.469, 7.636, 16.53], [-10.344, 10.534, 16.592], [-1.69, 1.893, 16.662], [-4.614, 4.824, 16.649], [-5.65, 9.496, 16.912], [-8.493, 12.352, 17.022], [0.126, 3.738, 17.054], [-2.784, 6.653, 16.96], [-8.314, 9.654, 18.063], [0.328, 1.0, 18.097], [-2.596, 3.91, 18.134], [-5.466, 6.853, 18.08], [-6.446, 11.537, 18.336], [2.184, 2.866, 18.412], [-0.745, 5.779, 18.421], [-3.601, 8.697, 18.312], [-4.102, 11.028, 19.397], [-6.991, 13.9, 19.41], [1.651, 5.237, 19.41], [-1.26, 8.154, 19.399], [-6.04, 9.106, 19.771], [-8.928, 11.999, 19.805], [-0.274, 3.316, 19.814], [-3.147, 6.189, 19.785], [-8.412, 9.64, 20.773], [0.25, 0.959, 20.825], [-2.629, 3.828, 20.838], [-5.529, 6.706, 20.773], [-6.414, 11.628, 21.022], [2.223, 2.959, 21.138], [-0.624, 5.81, 21.118], [-3.549, 8.706, 21.007], [-3.734, 11.459, 22.2], [-6.559, 14.369, 22.246], [2.091, 5.638, 22.255], [-0.82, 8.487, 22.236], [-5.596, 9.57, 22.512], [-8.406, 12.484, 22.588], [0.224, 3.828, 22.655], [-2.691, 6.669, 22.531], [-7.932, 10.034, 23.658], [0.803, 1.481, 23.693], [-2.183, 4.306, 23.574], [-5.111, 7.146, 23.51], [-5.997, 12.005, 23.773], [2.707, 3.416, 23.994], [-0.254, 6.282, 24.019], [-3.194, 9.166, 23.727]]}}, {"contact_face": "(001)", "contact_strains_percent": [3.0, -1.9], "area_angstrom2": 118.4, "formula": "Rh93Si145Sn40", "electron_barrier_eV": 0.64, "hole_barrier_eV": 0.47, "interface_energy_J_per_m2": -0.56, "depth_of_the_deepest_atom_whose_bonding_differs_from_the_bulks_angstrom": 3.9, "k_mesh": [6, 2, 1], "largest_force_eV_per_angstrom": 0.098, "relaxation_settled": true, "thickest_mixed_layer_angstrom": 3.0, "contact_atoms": 133, "contact_atoms_over_3.6_angstrom_from_the_semiconductors": 75, "structure_from_the_learned_potential": {"lattice_angstrom": [[3.846, 3.846, 0.0], [-15.386, 15.386, 0.0], [-2.004, 3.18, 41.402]], "species": ["Sn", "Sn", "Sn", "Sn", "Sn", "Rh", "Rh", "Rh", "Rh", "Sn", "Sn", "Rh", "Sn", "Sn", "Rh", "Sn", "Rh", "Rh", "Rh", "Si", "Rh", "Si", "Rh", "Rh", "Si", "Si", "Rh", "Rh", "Si", "Rh", "Si", "Si", "Rh", "Si", "Si", "Rh", "Rh", "Rh", "Si", "Rh", "Si", "Si", "Rh", "Si", "Si", "Rh", "Si", "Si", "Si", "Si", "Si", "Si", "Si", "Si", "Si", "Si", "Si", "Si", "Si", "Si", "Si", "Si", "Si", "Si", "Si", "Si", "Si", "Si", "Si", "Si", "Si", "Si", "Si", "Si", "Si", "Si", "Si", "Si", "Si", "Si", "Si", "Si", "Si", "Si", "Si", "Si", "Si", "Si", "Si", "Si", "Si", "Si", "Si", "Si", "Si", "Si", "Si", "Si", "Si", "Si", "Si", "Si", "Si", "Si", "Si", "Si", "Si", "Si", "Si", "Si", "Si", "Si", "Si", "Si", "Si", "Si", "Si", "Si", "Si", "Si", "Si", "Si", "Si", "Si", "Si", "Si", "Si", "Si", "Si", "Si", "Si", "Si", "Si", "Si", "Si", "Si", "Si", "Si", "Si", "Si", "Si", "Si", "Si", "Si", "Si", "Si", "Si", "Si", "Si", "Si", "Si", "Si", "Si", "Si", "Si", "Si", "Si", "Si", "Si", "Si", "Rh", "Si", "Si", "Si", "Si", "Si", "Si", "Si", "Si", "Si", "Rh", "Rh", "Rh", "Rh", "Rh", "Rh", "Rh", "Si", "Rh", "Si", "Rh", "Si", "Si", "Rh", "Si", "Rh", "Si", "Si", "Rh", "Si", "Rh", "Sn", "Sn", "Sn", "Sn", "Sn", "Rh", "Rh", "Rh", "Rh", "Rh", "Rh", "Rh", "Sn", "Sn", "Sn", "Sn", "Sn", "Rh", "Rh", "Rh", "Rh", "Rh", "Rh", "Rh", "Rh", "Rh", "Rh", "Sn", "Sn", "Sn", "Sn", "Sn", "Rh", "Rh", "Rh", "Rh", "Rh", "Rh", "Rh", "Rh", "Rh", "Rh", "Sn", "Sn", "Sn", "Sn", "Sn", "Rh", "Rh", "Rh", "Rh", "Rh", "Rh", "Rh", "Rh", "Rh", "Rh", "Sn", "Sn", "Sn", "Sn", "Sn", "Rh", "Rh", "Rh", "Rh", "Rh", "Rh", "Rh", "Rh", "Rh", "Rh", "Sn", "Sn", "Sn", "Sn", "Sn", "Rh", "Rh", "Rh", "Rh", "Rh", "Rh", "Rh", "Rh", "Rh", "Rh"], "cartesian_positions_angstrom": [[-1.885, 6.231, -15.498], [-4.865, 9.355, -15.426], [-10.997, 15.238, -15.42], [1.229, 3.251, -15.366], [-7.736, 12.269, -15.376], [-3.76, 4.207, -15.207], [-0.806, 1.271, -15.04], [-12.97, 13.344, -15.013], [-6.67, 7.338, -14.943], [-10.867, 11.467, -14.582], [-8.5, 9.1, -14.48], [-12.084, 17.357, -14.172], [-1.989, 8.969, -13.919], [-14.155, 15.482, -13.969], [0.022, 5.328, -13.767], [-1.766, 3.251, -13.648], [-3.858, 6.94, -13.628], [-9.273, 14.598, -13.432], [-6.769, 13.176, -13.019], [-10.067, 16.766, -12.883], [-4.407, 9.74, -12.747], [-6.319, 8.323, -12.707], [0.714, 2.484, -12.62], [-11.414, 12.963, -12.547], [-1.855, 6.398, -12.498], [-8.995, 12.473, -12.36], [-3.856, 4.101, -12.23], [-7.719, 10.332, -12.193], [-12.616, 16.709, -12.005], [3.236, 3.821, -11.84], [1.089, 4.592, -11.804], [-3.899, 7.868, -11.446], [-5.753, 6.372, -11.376], [-5.278, 12.477, -11.249], [-8.399, 14.862, -11.269], [-13.355, 14.555, -11.218], [-1.199, 4.64, -11.127], [-10.684, 15.656, -10.897], [-4.189, 10.474, -10.502], [-10.068, 11.457, -10.517], [-0.006, 1.823, -10.419], [0.257, 6.421, -10.37], [-7.551, 12.752, -10.34], [-3.885, 5.349, -10.266], [-11.402, 13.474, -10.222], [-1.882, 7.559, -10.079], [-11.628, 17.763, -10.049], [-7.654, 10.338, -9.871], [-2.242, 9.773, -9.027], [-1.844, 2.056, -8.891], [-9.352, 13.34, -8.889], [-2.004, 5.476, -8.944], [-13.398, 13.418, -8.896], [-5.663, 9.7, -8.804], [1.81, 1.942, -8.823], [-5.806, 13.398, -8.775], [-1.972, 7.689, -7.628], [1.859, 3.911, -7.543], [-9.599, 15.322, -7.541], [-5.735, 7.712, -7.535], [-13.476, 15.37, -7.491], [-9.648, 11.503, -7.427], [-5.707, 11.531, -7.37], [-1.902, 3.808, -7.362], [-3.771, 11.551, -6.09], [-7.686, 11.53, -6.102], [-3.916, 3.851, -6.162], [-3.828, 7.675, -6.169], [-0.039, 0.002, -6.156], [0.03, 3.866, -6.081], [-7.723, 15.388, -6.106], [-11.53, 15.373, -6.152], [-7.693, 9.616, -4.76], [-7.693, 13.462, -4.76], [-3.846, 5.77, -4.76], [-3.846, 9.616, -4.76], [0.0, 1.923, -4.76], [0.0, 5.77, -4.76], [-11.539, 13.462, -4.76], [-11.539, 17.309, -4.76], [-1.923, 9.616, -3.4], [-5.77, 9.616, -3.4], [-1.923, 1.923, -3.4], [-1.923, 5.77, -3.4], [-13.462, 13.462, -3.4], [1.923, 1.923, -3.4], [-9.616, 9.616, -3.4], [-9.616, 13.462, -3.4], [-5.77, 7.693, -2.04], [-5.77, 11.539, -2.04], [-1.923, 3.846, -2.04], [-1.923, 7.693, -2.04], [-13.462, 15.386, -2.04], [1.923, 3.846, -2.04], [-9.616, 11.539, -2.04], [-9.616, 15.386, -2.04], [-3.846, 3.846, -0.68], [-3.846, 7.693, -0.68], [0.0, 0.0, -0.68], [0.0, 3.846, -0.68], [-7.693, 15.386, -0.68], [-11.539, 15.386, -0.68], [-7.693, 7.693, -0.68], [-7.693, 11.539, -0.68], [-3.846, 5.77, 0.68], [-3.846, 9.616, 0.68], [0.0, 1.923, 0.68], [0.0, 5.77, 0.68], [-11.539, 13.462, 0.68], [-11.539, 17.309, 0.68], [-7.693, 9.616, 0.68], [-7.693, 13.462, 0.68], [-1.923, 1.923, 2.04], [-1.923, 5.77, 2.04], [-13.462, 13.462, 2.04], [1.923, 1.923, 2.04], [-9.616, 9.616, 2.04], [-9.616, 13.462, 2.04], [-1.923, 9.616, 2.04], [-5.77, 9.616, 2.04], [-1.923, 3.846, 3.4], [-1.923, 7.693, 3.4], [-13.462, 15.386, 3.4], [1.923, 3.846, 3.4], [-9.616, 11.539, 3.4], [-9.616, 15.386, 3.4], [-5.77, 7.693, 3.4], [-5.77, 11.539, 3.4], [0.0, 0.0, 4.76], [0.0, 3.846, 4.76], [-7.693, 15.386, 4.76], [-11.539, 15.386, 4.76], [-7.693, 7.693, 4.76], [-7.693, 11.539, 4.76], [-3.846, 3.846, 4.76], [-3.846, 7.693, 4.76], [0.006, 1.914, 6.145], [-0.073, 5.744, 6.085], [-11.596, 13.461, 6.125], [-11.571, 17.314, 6.108], [-7.684, 9.604, 6.116], [-7.72, 13.473, 6.094], [-3.794, 5.804, 6.222], [-3.716, 9.613, 6.131], [-5.677, 9.607, 7.372], [1.839, 5.723, 7.382], [-9.651, 13.491, 7.436], [-5.802, 13.466, 7.445], [-13.54, 13.476, 7.496], [-13.44, 17.258, 7.537], [-5.686, 5.803, 7.64], [-1.854, 5.784, 7.641], [-9.628, 11.572, 8.769], [-5.778, 11.485, 8.749], [-2.298, 3.721, 8.783], [1.779, 3.841, 8.798], [-9.789, 15.377, 8.821], [-13.516, 15.355, 8.927], [-5.609, 7.859, 8.929], [-1.028, 7.431, 9.277], [-1.904, 9.458, 10.026], [-7.694, 8.27, 9.932], [-0.302, 3.148, 9.966], [-11.638, 11.746, 10.016], [-0.175, 0.741, 10.089], [-7.708, 11.305, 10.157], [-3.874, 8.226, 10.558], [-11.273, 15.219, 10.724], [-6.915, 13.59, 10.958], [0.333, 6.331, 11.13], [-13.631, 15.048, 11.218], [1.444, 4.269, 11.199], [-4.244, 10.437, 11.439], [-1.985, 7.028, 11.557], [-12.102, 17.372, 11.714], [-8.525, 9.622, 11.722], [-9.052, 14.404, 11.879], [-4.021, 5.758, 11.823], [-11.47, 13.115, 11.819], [-6.244, 9.622, 12.198], [-0.914, 2.715, 12.237], [-9.556, 11.837, 12.308], [-9.874, 16.663, 12.278], [-7.259, 11.994, 12.529], [-0.103, 0.428, 12.538], [-4.571, 7.962, 12.886], [-1.51, 5.051, 12.968], [1.323, 2.693, 12.977], [-3.521, 3.798, 13.056], [-6.377, 6.514, 12.93], [-14.313, 14.374, 13.97], [-4.926, 11.805, 13.937], [-12.287, 16.11, 14.036], [1.469, 5.296, 14.089], [-7.891, 14.475, 14.193], [-2.169, 7.797, 14.273], [-9.933, 12.687, 14.39], [-6.692, 9.644, 14.4], [-3.67, 9.769, 15.007], [2.239, 3.001, 15.164], [-0.732, 5.931, 15.202], [-10.094, 15.488, 15.324], [-6.843, 12.489, 15.533], [-12.071, 13.598, 15.64], [-2.69, 4.301, 15.651], [-8.749, 10.688, 15.67], [-5.406, 7.574, 15.578], [0.377, 1.215, 15.733], [-7.98, 8.226, 16.619], [-11.156, 11.269, 16.709], [-14.474, 14.168, 16.71], [-2.027, 1.849, 16.676], [-5.064, 5.018, 16.567], [-6.014, 10.109, 17.0], [-9.244, 13.199, 17.04], [-12.529, 16.093, 16.978], [-0.12, 3.746, 16.964], [-3.087, 6.873, 16.891], [-3.632, 9.363, 17.873], [-6.743, 12.559, 18.134], [-10.048, 15.556, 18.006], [2.276, 3.153, 17.999], [-0.705, 6.223, 17.969], [-5.651, 7.404, 18.207], [-8.693, 10.548, 18.278], [-11.974, 13.532, 18.292], [0.309, 1.148, 18.368], [-2.72, 4.257, 18.284], [-4.701, 11.354, 19.304], [-8.001, 14.542, 19.353], [-11.07, 17.546, 19.423], [1.291, 5.196, 19.421], [-1.71, 8.269, 19.365], [-6.719, 9.405, 19.545], [-9.916, 12.492, 19.564], [-13.018, 15.528, 19.642], [-0.703, 3.231, 19.618], [-3.712, 6.308, 19.61], [-4.321, 8.747, 20.556], [-7.453, 11.831, 20.606], [-10.585, 14.902, 20.652], [1.706, 2.57, 20.65], [-1.313, 5.666, 20.628], [-6.258, 6.833, 20.954], [-9.357, 9.904, 20.955], [-12.488, 12.963, 21.031], [-0.212, 0.643, 21.065], [-3.246, 3.755, 21.037], [-4.846, 11.343, 21.941], [-7.947, 14.333, 21.97], [-11.087, 17.436, 22.043], [1.21, 5.175, 22.054], [-1.811, 8.254, 22.034], [-6.727, 9.494, 22.175], [-9.835, 12.486, 22.18], [-12.953, 15.592, 22.268], [-0.649, 3.311, 22.272], [-3.668, 6.391, 22.295], [-3.859, 9.327, 23.284], [-6.839, 12.335, 23.312], [-9.87, 15.479, 23.347], [2.287, 3.162, 23.36], [-0.778, 6.244, 23.405], [-5.738, 7.473, 23.56], [-8.733, 10.508, 23.614], [-11.777, 13.609, 23.637], [0.441, 1.299, 23.644], [-2.645, 4.39, 23.686], [-8.202, 8.08, 24.677], [-11.145, 11.118, 24.593], [-14.248, 14.251, 24.585], [-1.96, 1.964, 24.62], [-5.104, 5.063, 24.684], [-6.294, 10.02, 24.931], [-9.242, 13.121, 24.837], [-12.147, 16.122, 24.923], [-0.02, 3.891, 24.984], [-3.172, 6.988, 25.061]]}, "structure_relaxed_in_r2scan": {"lattice_angstrom": [[3.846, 3.846, 0.0], [-15.386, 15.386, 0.0], [-1.999, 3.244, 41.412]], "species": ["Sn", "Sn", "Sn", "Sn", "Sn", "Rh", "Rh", "Rh", "Rh", "Sn", "Sn", "Rh", "Sn", "Sn", "Rh", "Sn", "Rh", "Rh", "Rh", "Si", "Rh", "Si", "Rh", "Rh", "Si", "Si", "Rh", "Rh", "Si", "Rh", "Si", "Si", "Rh", "Si", "Si", "Rh", "Rh", "Rh", "Si", "Rh", "Si", "Si", "Rh", "Si", "Si", "Rh", "Si", "Si", "Si", "Si", "Si", "Si", "Si", "Si", "Si", "Si", "Si", "Si", "Si", "Si", "Si", "Si", "Si", "Si", "Si", "Si", "Si", "Si", "Si", "Si", "Si", "Si", "Si", "Si", "Si", "Si", "Si", "Si", "Si", "Si", "Si", "Si", "Si", "Si", "Si", "Si", "Si", "Si", "Si", "Si", "Si", "Si", "Si", "Si", "Si", "Si", "Si", "Si", "Si", "Si", "Si", "Si", "Si", "Si", "Si", "Si", "Si", "Si", "Si", "Si", "Si", "Si", "Si", "Si", "Si", "Si", "Si", "Si", "Si", "Si", "Si", "Si", "Si", "Si", "Si", "Si", "Si", "Si", "Si", "Si", "Si", "Si", "Si", "Si", "Si", "Si", "Si", "Si", "Si", "Si", "Si", "Si", "Si", "Si", "Si", "Si", "Si", "Si", "Si", "Si", "Si", "Si", "Si", "Si", "Si", "Si", "Si", "Si", "Si", "Si", "Rh", "Si", "Si", "Si", "Si", "Si", "Si", "Si", "Si", "Si", "Rh", "Rh", "Rh", "Rh", "Rh", "Rh", "Rh", "Si", "Rh", "Si", "Rh", "Si", "Si", "Rh", "Si", "Rh", "Si", "Si", "Rh", "Si", "Rh", "Sn", "Sn", "Sn", "Sn", "Sn", "Rh", "Rh", "Rh", "Rh", "Rh", "Rh", "Rh", "Sn", "Sn", "Sn", "Sn", "Sn", "Rh", "Rh", "Rh", "Rh", "Rh", "Rh", "Rh", "Rh", "Rh", "Rh", "Sn", "Sn", "Sn", "Sn", "Sn", "Rh", "Rh", "Rh", "Rh", "Rh", "Rh", "Rh", "Rh", "Rh", "Rh", "Sn", "Sn", "Sn", "Sn", "Sn", "Rh", "Rh", "Rh", "Rh", "Rh", "Rh", "Rh", "Rh", "Rh", "Rh", "Sn", "Sn", "Sn", "Sn", "Sn", "Rh", "Rh", "Rh", "Rh", "Rh", "Rh", "Rh", "Rh", "Rh", "Rh", "Sn", "Sn", "Sn", "Sn", "Sn", "Rh", "Rh", "Rh", "Rh", "Rh", "Rh", "Rh", "Rh", "Rh", "Rh"], "cartesian_positions_angstrom": [[-1.913, 6.196, -15.504], [-4.861, 9.274, -15.448], [-11.051, 15.168, -15.406], [1.238, 3.192, -15.394], [-7.762, 12.175, -15.387], [-3.782, 4.171, -15.21], [-0.772, 1.186, -15.086], [-13.061, 13.278, -15.027], [-6.683, 7.289, -14.914], [-10.967, 11.379, -14.586], [-8.557, 9.014, -14.443], [-12.072, 17.342, -14.15], [-1.985, 8.891, -13.878], [-14.105, 15.474, -13.926], [0.05, 5.296, -13.887], [-1.753, 3.202, -13.697], [-3.854, 6.837, -13.586], [-9.358, 14.594, -13.344], [-6.87, 13.106, -13.049], [-10.093, 16.78, -12.849], [-4.343, 9.642, -12.803], [-6.331, 8.328, -12.683], [0.766, 2.504, -12.649], [-11.458, 12.888, -12.559], [-1.856, 6.301, -12.459], [-9.069, 12.43, -12.344], [-3.846, 3.97, -12.183], [-7.766, 10.316, -12.185], [-12.643, 16.746, -11.949], [3.261, 3.871, -11.847], [1.119, 4.659, -11.914], [-3.914, 7.828, -11.402], [-5.769, 6.357, -11.35], [-5.333, 12.503, -11.263], [-8.431, 14.86, -11.213], [-13.322, 14.54, -11.208], [-1.12, 4.472, -11.227], [-10.685, 15.748, -10.83], [-4.215, 10.49, -10.586], [-10.08, 11.477, -10.438], [-0.047, 1.884, -10.418], [0.152, 6.308, -10.308], [-7.557, 12.75, -10.345], [-3.892, 5.29, -10.281], [-11.361, 13.534, -10.23], [-1.898, 7.637, -10.015], [-11.634, 17.851, -10.026], [-7.653, 10.355, -9.873], [-2.367, 9.79, -8.987], [-1.876, 2.049, -8.871], [-9.33, 13.325, -8.839], [-1.954, 5.447, -9.059], [-13.398, 13.437, -8.897], [-5.61, 9.72, -8.802], [1.784, 1.958, -8.824], [-5.817, 13.392, -8.776], [-1.973, 7.704, -7.609], [1.856, 3.909, -7.52], [-9.586, 15.323, -7.549], [-5.725, 7.727, -7.539], [-13.471, 15.387, -7.488], [-9.649, 11.492, -7.411], [-5.698, 11.544, -7.36], [-1.914, 3.845, -7.385], [-3.765, 11.558, -6.089], [-7.682, 11.527, -6.1], [-3.912, 3.851, -6.162], [-3.827, 7.672, -6.16], [-0.036, 0.002, -6.148], [0.012, 3.871, -6.08], [-7.725, 15.388, -6.095], [-11.523, 15.377, -6.153], [-7.693, 9.616, -4.76], [-7.693, 13.462, -4.76], [-3.846, 5.77, -4.76], [-3.846, 9.616, -4.76], [0.0, 1.923, -4.76], [0.0, 5.77, -4.76], [-11.539, 13.462, -4.76], [-11.539, 17.309, -4.76], [-1.923, 9.616, -3.4], [-5.77, 9.616, -3.4], [-1.923, 1.923, -3.4], [-1.923, 5.77, -3.4], [-13.462, 13.462, -3.4], [1.923, 1.923, -3.4], [-9.616, 9.616, -3.4], [-9.616, 13.462, -3.4], [-5.77, 7.693, -2.04], [-5.77, 11.539, -2.04], [-1.923, 3.846, -2.04], [-1.923, 7.693, -2.04], [-13.462, 15.386, -2.04], [1.923, 3.846, -2.04], [-9.616, 11.539, -2.04], [-9.616, 15.386, -2.04], [-3.846, 3.846, -0.68], [-3.846, 7.693, -0.68], [0.0, 0.0, -0.68], [0.0, 3.846, -0.68], [-7.693, 15.386, -0.68], [-11.539, 15.386, -0.68], [-7.693, 7.693, -0.68], [-7.693, 11.539, -0.68], [-3.846, 5.77, 0.68], [-3.846, 9.616, 0.68], [0.0, 1.923, 0.68], [0.0, 5.77, 0.68], [-11.539, 13.462, 0.68], [-11.539, 17.309, 0.68], [-7.693, 9.616, 0.68], [-7.693, 13.462, 0.68], [-1.923, 1.923, 2.04], [-1.923, 5.77, 2.04], [-13.462, 13.462, 2.04], [1.923, 1.923, 2.04], [-9.616, 9.616, 2.04], [-9.616, 13.462, 2.04], [-1.923, 9.616, 2.04], [-5.77, 9.616, 2.04], [-1.923, 3.846, 3.4], [-1.923, 7.693, 3.4], [-13.462, 15.386, 3.4], [1.923, 3.846, 3.4], [-9.616, 11.539, 3.4], [-9.616, 15.386, 3.4], [-5.77, 7.693, 3.4], [-5.77, 11.539, 3.4], [0.0, 0.0, 4.76], [0.0, 3.846, 4.76], [-7.693, 15.386, 4.76], [-11.539, 15.386, 4.76], [-7.693, 7.693, 4.76], [-7.693, 11.539, 4.76], [-3.846, 3.846, 4.76], [-3.846, 7.693, 4.76], [-0.006, 1.911, 6.146], [-0.066, 5.738, 6.089], [-11.6, 13.457, 6.118], [-11.597, 17.312, 6.097], [-7.685, 9.604, 6.104], [-7.732, 13.477, 6.087], [-3.803, 5.802, 6.216], [-3.723, 9.608, 6.128], [-5.69, 9.604, 7.365], [1.84, 5.705, 7.402], [-9.663, 13.466, 7.441], [-5.808, 13.475, 7.409], [-13.561, 13.451, 7.466], [-13.459, 17.247, 7.544], [-5.692, 5.797, 7.633], [-1.861, 5.763, 7.634], [-9.603, 11.542, 8.777], [-5.779, 11.511, 8.688], [-2.294, 3.709, 8.811], [1.758, 3.816, 8.803], [-9.841, 15.372, 8.791], [-13.551, 15.316, 8.901], [-5.622, 7.831, 8.917], [-1.047, 7.402, 9.266], [-1.945, 9.411, 10.02], [-7.715, 8.195, 9.925], [-0.3, 3.136, 10.002], [-11.668, 11.752, 9.934], [-0.163, 0.723, 10.076], [-7.658, 11.228, 10.101], [-3.917, 8.264, 10.554], [-11.225, 15.17, 10.736], [-6.79, 13.963, 11.275], [0.292, 6.289, 11.126], [-13.56, 15.036, 11.2], [1.499, 4.286, 11.205], [-4.191, 10.481, 11.59], [-2.003, 7.016, 11.57], [-12.042, 17.352, 11.673], [-8.372, 9.58, 11.723], [-9.03, 14.379, 11.852], [-4.011, 5.72, 11.761], [-11.393, 13.008, 11.798], [-6.148, 9.447, 12.213], [-0.867, 2.779, 12.29], [-9.337, 11.905, 12.432], [-9.827, 16.675, 12.226], [-7.043, 11.928, 12.27], [-0.031, 0.441, 12.514], [-4.499, 7.906, 12.905], [-1.52, 5.05, 12.981], [1.382, 2.648, 12.946], [-3.533, 3.78, 13.056], [-6.243, 6.384, 12.933], [-14.301, 14.335, 13.976], [-4.899, 11.813, 13.969], [-12.258, 16.1, 14.007], [1.473, 5.256, 14.059], [-7.928, 14.617, 14.178], [-2.148, 7.767, 14.294], [-9.905, 12.766, 14.466], [-6.687, 9.721, 14.405], [-3.652, 9.738, 15.042], [2.279, 2.984, 15.156], [-0.713, 5.91, 15.2], [-10.121, 15.506, 15.428], [-6.929, 12.543, 15.458], [-12.104, 13.637, 15.665], [-2.7, 4.315, 15.645], [-8.781, 10.692, 15.649], [-5.44, 7.598, 15.567], [0.394, 1.242, 15.722], [-7.989, 8.286, 16.577], [-11.153, 11.322, 16.682], [-14.466, 14.222, 16.741], [-2.009, 1.883, 16.634], [-5.054, 5.06, 16.583], [-5.992, 10.138, 16.983], [-9.248, 13.249, 17.082], [-12.525, 16.118, 17.019], [-0.116, 3.768, 16.996], [-3.087, 6.908, 16.897], [-3.644, 9.403, 17.878], [-6.733, 12.58, 18.056], [-10.023, 15.584, 18.064], [2.272, 3.18, 17.986], [-0.71, 6.248, 17.959], [-5.643, 7.413, 18.208], [-8.689, 10.591, 18.263], [-11.969, 13.57, 18.325], [0.316, 1.161, 18.374], [-2.729, 4.289, 18.283], [-4.702, 11.42, 19.295], [-7.94, 14.545, 19.368], [-11.06, 17.6, 19.418], [1.318, 5.255, 19.395], [-1.694, 8.327, 19.351], [-6.706, 9.451, 19.536], [-9.89, 12.525, 19.592], [-13.0, 15.578, 19.681], [-0.682, 3.275, 19.629], [-3.69, 6.355, 19.618], [-4.309, 8.795, 20.539], [-7.42, 11.871, 20.58], [-10.56, 14.946, 20.647], [1.723, 2.625, 20.635], [-1.297, 5.704, 20.604], [-6.239, 6.879, 20.972], [-9.332, 9.958, 20.982], [-12.463, 13.0, 21.062], [-0.185, 0.674, 21.077], [-3.234, 3.79, 21.041], [-4.821, 11.38, 21.941], [-7.917, 14.394, 21.987], [-11.058, 17.472, 22.038], [1.233, 5.207, 22.035], [-1.795, 8.296, 22.01], [-6.706, 9.528, 22.184], [-9.804, 12.557, 22.197], [-12.899, 15.618, 22.305], [-0.621, 3.337, 22.28], [-3.657, 6.438, 22.303], [-3.864, 9.33, 23.283], [-6.854, 12.337, 23.282], [-9.925, 15.43, 23.356], [2.274, 3.179, 23.364], [-0.774, 6.271, 23.384], [-5.747, 7.485, 23.58], [-8.751, 10.521, 23.632], [-11.817, 13.569, 23.675], [0.438, 1.3, 23.646], [-2.635, 4.411, 23.671], [-8.217, 8.086, 24.667], [-11.182, 11.097, 24.615], [-14.278, 14.242, 24.563], [-1.975, 1.984, 24.608], [-5.1, 5.078, 24.644], [-6.306, 10.026, 24.948], [-9.26, 13.084, 24.876], [-12.185, 16.134, 24.972], [-0.018, 3.908, 25.027], [-3.166, 7.007, 25.079]]}}], "notes_on_the_results": {"notes": ["in all of its cells the two crystals have mixed, so the interface isn't abrupt: the barrier there is that of the mixed layer found, and not of the contact's own crystal and face, and the interface energy includes the heat of that reaction, as far as this thin cell and short search let it go", "the search could add or remove atoms at the chemical potentials given, as if from a reservoir, and the interface energy includes what that gained; had the two crystals been their only source, with pure elements left over, the same cells would give −0.44 J/m², or less if those elements reacted in turn"]}, "run_times": ["structure search with the learned potential PET-MAD, 5 runs (159 to 278 atoms): 809 to 1,537 s each on 16 vCPUs (AMD EPYC).", "r²SCAN relaxation in our DFT code, 2 runs (216 to 278 atoms): 363 to 676 s each on 60 vCPUs (AMD EPYC).", "r²SCAN single point in our DFT code (216 atoms): 482 s on 60 vCPUs (AMD EPYC).", "r²SCAN single point in our DFT code (278 atoms): 278 s on 60 vCPUs (AMD EPYC)."]}